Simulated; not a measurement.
{"formula": "Na2AlCrO4", "space_group": "P2/m", "property": "refractive index and optical absorption", "method": {"name": "r²SCAN+U by independent particles, moved to HSE06's gap, without excitons, local fields, phonons or spin–orbit coupling", "program": "dft", "known_error": "We have no test on magnets, and in our tests on 54 other crystals with direct gaps over 1.2 eV, it missed the refractive index measured below the gap by 3% on average."}, "notes": ["In a magnet one shift for all transitions is crude, and those within an ion's own shell, which colour many such crystals, are missing.", "The onsets share the error of HSE06's gap. In our tests on 44 magnetic insulators of 3d metals, HSE06 missed the measured gap, mostly an edge of absorption, by 0.7 eV on average, and was usually too wide.", "The remaining notes are on the crystal's structure and ground state.", "In our tests on oxides, the gap in r²SCAN with a U missed measured ones by 0.5 eV on average, and was about as often too wide as too narrow.", "r²SCAN+U can choose the wrong magnetic order, or give one to a crystal that really has none."], "values": {"refractive_index_at_long_wavelengths": 1.79, "electronic_permittivity": 3.21, "refractive_index_at_589_nm": 1.82, "refractive_index_at_589_nm_by_polarisation": {"perpendicular to the ab plane": 1.75, "along b": 1.85, "along a": 1.86}, "birefringence_at_long_wavelengths": 0.098, "birefringence_at_589_nm": 0.106, "abbe_number": 45, "onset_of_direct_absorption_at_1_per_μm_eV": 5.54, "onset_above_band_gap_eV": 0.37, "onset_of_direct_absorption_at_10_per_μm_eV": 6.3, "direct_absorption_at_589_nm_per_μm": 0, "efficiency_of_an_ideal_solar_cell_0.5_μm_thick_by_direct_absorption_percent": 0.0}, "structure": {"cell": {"a": 5.085, "b": 2.914, "c": 5.545, "beta": 107.58}, "sites": [["Na", "1a", 0, 0, 0], ["Na", "1e", 0.5, 0.5, 0], ["Al", "1f", 0, 0.5, 0.5], ["Cr", "1g", 0.5, 0, 0.5], ["O", "2m", 0.2219, 0, 0.6923], ["O", "2n", 0.2569, 0.5, 0.3047]], "relaxed_in": "r²SCAN+U (U = 1 eV on Cr)", "starting_structure": "a calculated one from the Alexandria database"}, "ground_state": {"method": "r²SCAN+U", "program": "dft", "energy_above_hull_meV_per_atom": 18, "magnetic_order": "antiferromagnetic"}, "notes_on_the_results": {"notes": ["Every transition is moved up by 1.51 eV, which makes the least direct gap 5.30 eV, as in HSE06. The band gap in HSE06 is 5.17 eV, and without phonons nothing is absorbed between the two.", "The transition across r²SCAN+U's least direct gap is forbidden or nearly so: its Kane energy 2|p|²/m is under 0.01 eV. The first transition at that point whose mean Kane energy is 1 eV or more lies 1.39 eV higher.", "Some polarisation reaches 1 per μm at 5.52 eV, and at 5.61 eV all of them do, a spread of 0.09 eV. The first polarisation lies nearly perpendicular to the bc plane and the last nearly perpendicular to the ab plane, 84° apart.", "Up to 12 eV, the mean ε₂, smoothed by 0.1 eV, has peaks of 0.45 at 5.7 eV, 3.9 at 7.2 eV and 4.6 at 8.5 eV."]}, "run_times": {"this_property": ["HSE06 single point with band energies (16 atoms, 36 k-points, bands at 10 k-points, spin-polarised): 14 s on 16 vCPUs (AMD EPYC).", "r²SCAN+U single point with independent-particle optics (16 atoms, 240 k-points, 120-point k-mesh for the optics, 108 bands, k·p interpolation between the k-points, spin-polarised): 73 s on 16 vCPUs (Intel Xeon).", "r²SCAN+U single point with independent-particle optics (16 atoms, 240 k-points, 1 k-point for the optics, 35 empty bands, spin-polarised): 39 s on 16 vCPUs (Intel Xeon).", "Together these used 34 vCPU-minutes."]}}